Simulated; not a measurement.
{"formula": "Ag4OF", "space_group": "P2/m", "property": "orbital make-up of the electronic states", "method": {"name": "r²SCAN, with Löwdin's projections of the states", "program": "our DFT code", "known_error": "In our tests on 61 crystals, our DFT code and VASP agreed within 0.05 eV on a centre and 1 point on a share nine times in ten, but another choice of orbitals often changes a share by 10 to 60% of itself, and typically moves a centre by 0.1 eV, or by 0.3 for an early metal's d and 0.7 for a metal's p."}, "notes": ["Our DFT code projects the states on free atoms' orbitals, made orthogonal by Löwdin's method, and our own script averages over energy, so counts and shares are approximate.", "A shell's centre is the mean energy of the middle 80% of its filled states, over all its element's atoms, and its marks are the means around their 10% and 90% points. Its count includes its share of the bonds, so a formally empty shell has one too.", "What a shell has below the lowest energy that is counted, as in the 2s bands of N, O and F, is left out, so its count can be short.", "Energies are from the Fermi level, and states are counted down to −12 eV. A shell may have gaps between its marks, so its centre is a mean and needn't be a level. Weight in a distant band can pull a mark far out, and the centre too.", "Densities of states are of both spins, and are converged to about 5%, except beside narrow peaks and in dips. Those at the Fermi level are averaged over about 0.1 eV, so beside a steep edge they take in its tail.", "The rest of the states lies in shells that aren't named, such as most elements' outer s, or in no orbital, as between the atoms. Most metals' empty p shells aren't projected on, so their neighbours' counts and shares take in part of that weight.", "The remaining notes are on the crystal's structure and ground state.", "Without a U, r²SCAN can turn an insulating oxide or halide with moments into a metal."], "caution": "The crystal's structure or ground state is in some doubt; see the notes after the results.", "values": {"filled_shells": {"Ag 4d": {"electrons_per_atom": 9.8, "centre_eV": -3.43, "lower_mark_eV": -5.0, "upper_mark_eV": -2.0}, "O 2p": {"electrons_per_atom": 5.1, "centre_eV": -2.63, "lower_mark_eV": -5.5, "upper_mark_eV": -0.5}, "F 2p": {"electrons_per_atom": 5.7, "centre_eV": -4.95, "lower_mark_eV": -6.3, "upper_mark_eV": -2.0}}, "states_at_the_fermi_level_per_eV_per_atom": 0.21, "mean_states_per_eV_per_atom_in_ranges_from_the_fermi_level": {"−1.5 to 0 eV": 0.57, "−0.3 to 0 eV": 0.25, "0 to 0.3 eV": 0.19, "0 to 1.5 eV": 0.14}, "shares_at_the_fermi_level_percent": {"O 2p": 47, "Ag 4d": 25, "F 2p": 3, "the rest": 24}, "states_at_the_fermi_level_per_eV_per_atom_of_its_element": {"Ag 4d": 0.08, "O 2p": 0.6, "F 2p": 0.037}}, "structure": {"cell": {"a": 5.318, "b": 3.032, "c": 5.678, "beta": 108.11}, "sites": [["Ag", "2m", 0.2261, 0, 0.7017], ["Ag", "2n", 0.2539, 0.5, 0.2903], ["O", "1a", 0, 0, 0], ["F", "1e", 0.5, 0.5, 0]], "relaxed_in": "r²SCAN", "starting_structure": "a calculated one from the Alexandria database"}, "ground_state": {"method": "r²SCAN", "program": "our DFT code", "energy_above_hull_meV_per_atom": 61, "magnetic_order": "ferromagnetic", "kind_of_order_is_decided_in_this_method": false}, "notes_on_the_results": {"notes": ["Within 1.5 eV of the Fermi level the density of states, per eV and atom and averaged over about 0.1 eV, is highest (0.88) at −0.90 eV. Within 1.5 eV of the Fermi level it is lowest (0.12) at +0.45 eV.", "The remaining notes are on the crystal's structure and ground state.", "The magnetic order is undecided, since a rougher run with opposed spins, which are slight within the atomic spheres, ended near or below parallel spins and wasn't followed up. DFT often gives a metal weak moments that the real one lacks, so this one's may not be real."]}, "run_times": {"this_property": ["Our DFT code, r²SCAN single point with density of states (6 atoms, 588 k-points, 3,432-point k-mesh for the density of states, spin-polarised): 91 s on 16 vCPUs (Intel Xeon)."]}}